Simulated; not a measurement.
{"material": "amorphous SiO₂/largely crystalline HfO₂ with an oxide layer of 75% Th and 25% Sr", "family": "dipole layers between amorphous silica and largely crystalline hafnia", "design": {"dopant": "Sr", "codopant": "Th", "share": 75}, "added_cations_1e14_per_cm2": {"Sr": 1.81, "Th": 5.44}, "method": "Learned potentials made this structure. NEP89 quenched the two films, and PET-MAD relaxed them, and then, with every mass set to 25 u, melted the middle of the stack at 5000 K, held it at 3200 K for 4.5 ps, cooled it to 1400 K in 9 ps and then to 100 K, and relaxed it. r²SCAN at 500 eV (PAW, Γ point, dipole correction) then relaxed it for up to 12 steps, towards 0.12 eV/Å. Atoms tagged 0 stayed where the potentials put them, and those tagged 2 moved as one body. The undoped stacks' and crystalline oxides' values were calculated beforehand in the DFT code, with the same PAW files. A threshold shift is the vacuum step of a blank, which is the same stack with a layer of HfO₂, less this stack's.", "check_against_measurements": "This method missed its check: for six elements, differences between mean shifts were 0.32 V off, where 0.25 was allowed and predicting no change gives 0.44. That supports a large change's direction, and not its size. The other quantities are unchecked. Measured with Sr alone, in other stacks: the most negative of five caps of unknown dose (Kirsch et al., Applied Physics Letters, 2008), whose shifts were 0.25 to 0.6 V in size (Sivasubramani et al., VLSI Symposium 2007). No measured shift was compared for Th.", "limits": "There is no silicon channel, gate metal or fixed charge, and the layer was put at the interface by hand. The potentials have no explicit long-range electrostatics. PET-MAD's energies favour large dipoles more than r²SCAN's do, so it probably exaggerates differences between layers. The slab's free faces can set its gap. The melt's height is fixed by an assumed volume for each oxide, which the added thickness mostly repeats.", "note": "This is one small glass. Its step scatters from glass to glass by 0.6 to 1.2 V, depending on the layer, so only the mean of many is a prediction. A state's shares are as the DFT code divides it among the atoms, and another division would give other shares.", "zero_of_the_shifts": "The blank only adds HfO₂ to HfO₂, which should shift nothing, yet its vacuum step lies 0.26 ± 0.05 V from that of the stack with no layer, for an unknown cause. So the zero of these shifts is unsure by about that much, and those from the blank were mostly more negative than the measured ones.", "threshold_shift_of_all_cells_V": {"mean": -0.555, "standard_error": 0.072, "cells": 128, "mean_from_the_stack_with_no_layer": -0.291}, "r2SCAN": {"vacuum_step_hafnia_less_silica_eV": -1.598, "slab_gap_eV": 3.932, "highest_filled_state_shares": {"O": 0.93, "Si": 0.01, "Hf": 0.02, "Th": 0.04, "Sr": 0.01}, "lowest_empty_state_shares": {"O": 0.4, "Si": 0.0, "Hf": 0.6, "Th": 0.0, "Sr": 0.0}, "threshold_shift_V": -0.047, "largest_force_left_eV_per_angstrom": 0.034, "dopants": {"Sr": {"effective_coordination_number": 4.29, "oxygen_bond_angstrom": 2.425, "share_of_its_oxygens_on_Si": 0.88, "share_of_its_oxygens_on_Hf": 0.0}, "Th": {"effective_coordination_number": 6.07, "oxygen_bond_angstrom": 2.352, "share_of_its_oxygens_on_Si": 0.31, "share_of_its_oxygens_on_Hf": 0.54}}, "Si_O_Si_bridges": 43, "oxygens_on_one_Si": 10, "O_O_bonds": 0}, "structure_from_the_learned_potentials": {"cell_angstrom": [10.5, 10.5, 29.0], "elements": "O Si Si O O Si Si O O Si O O Si O O O O O Si O O O O O O O O O Si O O Si O O O Si Si O O O Si O O O Si O O Si O O Si Si Si O Si O O O O Si O O Si Si Si O Si Si O O O O O O Hf O Hf Hf O O O O Hf Hf O Hf O O O O O O Hf Hf O O Hf Hf O O Hf O O Hf Hf O O O O Hf Hf O O Hf O O Hf O O O O O Hf O O Hf O Hf O Hf O O O O Hf O O O Hf O O O O Hf O O O Th O Th O O O O Sr O O O Th Th Th O Sr O O Th", "tags": "0111010000010110100011110101010100000000111101111010001110010101110110011122112221212211122212112211221222211112112111221212121112222212112211211111111111111111111111", "positions_angstrom": [[0.079, 10.281, 7.382], [10.408, 3.355, 12.718], [8.056, 8.223, 13.419], [1.161, 3.887, 9.613], [1.404, 2.57, 7.178], [7.094, 3.644, 8.694], [5.028, 10.358, 6.746], [2.867, 2.865, 5.068], [10.083, 4.404, 7.401], [9.795, 4.608, 5.79], [2.537, 8.238, 8.15], [4.891, 1.129, 10.664], [1.362, 2.436, 5.556], [6.177, 9.537, 10.705], [7.671, 1.165, 10.499], [9.0, 10.304, 5.222], [8.151, 8.117, 11.697], [5.268, 10.115, 8.325], [1.043, 3.939, 7.978], [8.203, 4.44, 5.439], [10.027, 1.097, 9.459], [6.873, 5.217, 8.629], [1.53, 0.263, 11.816], [0.911, 9.003, 9.894], [4.459, 1.349, 6.442], [8.79, 0.362, 16.28], [0.972, 0.906, 5.166], [6.64, 7.448, 9.512], [0.024, 10.211, 5.744], [2.566, 5.292, 11.65], [4.045, 9.175, 6.213], [6.291, 1.906, 10.923], [6.815, 3.069, 7.222], [0.403, 8.743, 5.223], [2.076, 5.134, 7.583], [9.358, 0.05, 8.434], [3.682, 5.298, 7.805], [0.218, 3.483, 5.029], [10.279, 6.094, 5.34], [7.656, 1.917, 5.103], [5.91, 5.997, 9.703], [2.093, 8.218, 12.166], [9.556, 8.183, 14.071], [3.455, 9.558, 10.334], [0.621, 7.326, 5.963], [4.334, 5.581, 9.284], [9.964, 0.559, 13.663], [4.888, 10.156, 9.944], [8.555, 9.337, 9.253], [2.228, 7.192, 5.752], [1.999, 9.385, 11.081], [4.264, 2.882, 5.914], [7.805, 0.562, 5.968], [8.265, 0.832, 7.513], [9.012, 2.048, 10.234], [6.48, 2.476, 12.412], [0.107, 4.758, 11.856], [6.435, 10.212, 5.964], [4.238, 3.925, 7.171], [1.292, 5.147, 10.728], [4.31, 6.599, 7.051], [0.974, 6.461, 9.829], [3.308, 7.849, 6.761], [1.039, 0.816, 13.268], [1.132, 7.764, 8.855], [8.558, 3.341, 9.366], [7.058, 3.302, 5.651], [7.453, 8.631, 10.286], [6.026, 5.529, 11.217], [5.545, 3.432, 5.034], [0.199, 7.421, 7.548], [9.573, 2.439, 11.656], [7.009, 0.318, 19.999], [4.479, 8.801, 13.942], [4.202, 3.797, 22.445], [0.32, 3.8, 23.919], [5.713, 9.034, 19.809], [3.363, 3.846, 18.425], [5.617, 5.552, 21.962], [3.088, 5.547, 22.157], [2.762, 0.296, 23.968], [9.668, 7.379, 20.306], [6.866, 2.046, 23.545], [0.361, 5.762, 19.833], [8.339, 5.548, 22.157], [6.866, 9.046, 23.545], [7.073, 3.73, 20.165], [4.22, 9.002, 18.437], [4.449, 0.287, 20.288], [8.011, 7.296, 23.969], [5.571, 3.8, 23.917], [5.615, 2.05, 21.96], [5.446, 2.131, 16.609], [1.617, 9.045, 23.547], [4.427, 7.244, 16.056], [7.301, 7.332, 16.439], [1.616, 5.546, 23.548], [4.203, 7.297, 22.446], [6.98, 5.23, 18.079], [7.359, 9.602, 13.915], [1.616, 2.046, 23.545], [0.321, 0.3, 23.918], [1.664, 7.614, 15.683], [9.454, 3.797, 22.445], [9.453, 7.299, 22.445], [0.32, 7.302, 23.921], [0.366, 2.051, 21.962], [6.065, 0.943, 15.121], [6.898, 9.322, 18.032], [8.161, 7.296, 18.184], [5.708, 5.62, 19.829], [3.089, 9.046, 22.157], [4.52, 2.06, 18.519], [8.382, 3.811, 18.687], [8.012, 0.296, 23.968], [9.938, 3.824, 20.241], [8.356, 0.277, 18.314], [9.542, 2.101, 18.379], [2.761, 7.294, 23.97], [3.088, 2.049, 22.156], [4.557, 7.282, 20.385], [8.338, 9.048, 22.157], [3.186, 0.325, 18.545], [2.762, 3.796, 23.971], [1.631, 9.506, 17.85], [9.452, 0.298, 22.444], [9.543, 8.918, 18.111], [5.927, 1.98, 19.942], [1.677, 0.211, 20.074], [4.202, 0.298, 22.444], [5.57, 0.301, 23.918], [0.368, 5.552, 21.963], [8.339, 2.048, 22.155], [5.57, 7.3, 23.921], [0.474, 9.079, 19.708], [0.367, 9.05, 21.961], [6.953, 7.312, 19.752], [9.641, 0.238, 20.13], [6.867, 5.546, 23.547], [5.617, 9.05, 21.962], [7.026, 2.092, 18.03], [4.395, 3.894, 20.263], [8.012, 3.796, 23.97], [0.45, 1.878, 19.826], [6.052, 3.08, 9.803], [1.736, 0.063, 14.514], [4.21, 0.421, 16.71], [5.701, 9.235, 15.673], [9.459, 5.615, 18.341], [3.114, 7.192, 13.834], [1.612, 7.412, 19.664], [9.314, 3.607, 13.859], [7.232, 6.873, 13.852], [1.225, 2.484, 13.134], [8.107, 5.356, 12.252], [6.822, 3.382, 15.539], [4.394, 5.656, 18.297], [1.769, 5.078, 18.538], [2.831, 7.327, 17.703], [0.124, 9.413, 15.585], [5.974, 5.526, 15.716], [4.216, 3.718, 16.563], [4.378, 3.975, 12.114], [1.994, 2.267, 18.606], [4.51, 5.424, 14.021], [7.973, 1.563, 14.247]]}, "structure_after_r2SCAN": {"cell_angstrom": [10.5, 10.5, 29.0], "elements": "O Si Si O O Si Si O O Si O O Si O O O O O Si O O O O O O O O O Si O O Si O O O Si Si O O O Si O O O Si O O Si O O Si Si Si O Si O O O O Si O O Si Si Si O Si Si O O O O O O Hf O Hf Hf O O O O Hf Hf O Hf O O O O O O Hf Hf O O Hf Hf O O Hf O O Hf Hf O O O O Hf Hf O O Hf O O Hf O O O O O Hf O O Hf O Hf O Hf O O O O Hf O O O Hf O O O O Hf O O O Th O Th O O O O Sr O O O Th Th Th O Sr O O Th", "tags": "0111010000010110100011110101010100000000111101111010001110010101110110011122112221212211122212112211221222211112112111221212121112222212112211211111111111111111111111", "positions_angstrom": [[0.079, 10.281, 7.382], [10.367, 3.507, 12.632], [7.924, 8.409, 13.28], [1.158, 3.956, 9.615], [1.404, 2.57, 7.178], [7.061, 3.729, 8.649], [5.028, 10.358, 6.746], [2.867, 2.865, 5.068], [10.083, 4.404, 7.401], [9.795, 4.608, 5.79], [2.537, 8.238, 8.15], [4.823, 1.19, 10.576], [1.362, 2.436, 5.556], [6.099, 9.568, 10.69], [7.59, 1.245, 10.467], [9.0, 10.304, 5.222], [8.106, 8.206, 11.586], [5.268, 10.115, 8.325], [1.043, 3.939, 7.978], [8.203, 4.44, 5.439], [9.962, 1.152, 9.456], [6.84, 5.294, 8.479], [1.468, 0.5, 11.589], [0.821, 9.163, 9.73], [4.459, 1.349, 6.442], [8.657, 0.775, 15.945], [0.972, 0.906, 5.166], [6.575, 7.552, 9.366], [0.024, 10.211, 5.744], [2.5, 5.502, 11.608], [4.045, 9.175, 6.213], [6.196, 2.002, 10.824], [6.815, 3.069, 7.222], [0.403, 8.743, 5.223], [2.076, 5.134, 7.583], [9.358, 0.05, 8.434], [3.682, 5.298, 7.805], [0.218, 3.483, 5.029], [10.279, 6.094, 5.34], [7.656, 1.917, 5.103], [5.929, 6.078, 9.587], [1.762, 8.422, 12.034], [9.398, 8.328, 13.952], [3.373, 9.622, 10.276], [0.621, 7.326, 5.963], [4.334, 5.595, 9.283], [9.928, 0.716, 13.449], [4.824, 10.196, 9.92], [8.515, 9.365, 9.206], [2.228, 7.192, 5.752], [1.872, 9.568, 10.942], [4.264, 2.882, 5.914], [7.805, 0.562, 5.968], [8.265, 0.832, 7.513], [8.935, 2.12, 10.194], [6.366, 2.635, 12.281], [0.054, 4.899, 11.775], [6.435, 10.212, 5.964], [4.238, 3.925, 7.171], [1.25, 5.265, 10.678], [4.31, 6.599, 7.051], [0.904, 6.573, 9.808], [3.308, 7.849, 6.761], [1.003, 0.988, 13.073], [1.104, 7.843, 8.823], [8.508, 3.422, 9.333], [7.058, 3.302, 5.651], [7.375, 8.702, 10.201], [6.155, 5.605, 11.078], [5.545, 3.432, 5.034], [0.199, 7.421, 7.548], [9.461, 2.599, 11.613], [6.771, 0.772, 19.649], [4.273, 9.037, 13.534], [3.931, 4.262, 21.994], [0.049, 4.264, 23.468], [5.498, 9.513, 19.371], [3.146, 4.243, 17.965], [5.346, 6.017, 21.511], [2.817, 6.012, 21.706], [2.491, 0.76, 23.516], [9.384, 7.82, 19.862], [6.594, 2.511, 23.094], [0.117, 6.211, 19.396], [8.068, 6.012, 21.706], [6.595, 9.51, 23.094], [6.853, 4.182, 19.737], [4.07, 9.496, 17.941], [4.191, 0.742, 19.845], [7.74, 7.76, 23.518], [5.3, 4.265, 23.466], [5.344, 2.514, 21.509], [5.233, 2.535, 16.182], [1.346, 9.509, 23.096], [4.183, 7.608, 15.7], [6.999, 7.818, 16.128], [1.345, 6.01, 23.096], [3.932, 7.762, 21.995], [6.819, 5.714, 17.722], [7.226, 9.812, 13.686], [1.345, 2.511, 23.094], [0.05, 0.764, 23.467], [1.462, 7.873, 15.513], [9.182, 4.262, 21.994], [9.182, 7.763, 21.994], [0.049, 7.766, 23.47], [0.095, 2.515, 21.51], [5.952, 1.261, 14.828], [6.71, 9.796, 17.671], [7.936, 7.739, 17.817], [5.49, 6.053, 19.398], [2.818, 9.511, 21.706], [4.327, 2.503, 18.088], [8.18, 4.25, 18.256], [7.741, 0.76, 23.517], [9.687, 4.281, 19.807], [8.137, 0.734, 17.923], [9.358, 2.563, 17.94], [2.49, 7.758, 23.519], [2.817, 2.513, 21.705], [4.251, 7.716, 19.881], [8.067, 9.512, 21.706], [2.959, 0.78, 18.089], [2.491, 4.261, 23.52], [1.433, 9.902, 17.48], [9.181, 0.762, 21.993], [9.343, 9.34, 17.705], [5.713, 2.434, 19.519], [1.432, 0.676, 19.649], [3.93, 0.762, 21.993], [5.299, 0.766, 23.467], [0.096, 6.016, 21.512], [8.067, 2.513, 21.704], [5.299, 7.765, 23.47], [0.241, 9.535, 19.295], [0.096, 9.515, 21.51], [6.687, 7.772, 19.363], [9.402, 0.706, 19.703], [6.596, 6.01, 23.096], [5.346, 9.515, 21.511], [6.832, 2.507, 17.649], [4.144, 4.337, 19.83], [7.741, 4.26, 23.518], [0.232, 2.335, 19.386], [5.969, 3.164, 9.7], [1.709, 0.227, 14.294], [3.901, 0.915, 16.257], [5.381, 9.61, 15.28], [9.277, 6.059, 17.881], [2.898, 7.389, 13.602], [1.349, 7.863, 19.33], [9.313, 3.791, 13.796], [7.076, 7.067, 13.675], [1.198, 2.654, 12.988], [8.156, 5.572, 12.222], [6.644, 3.767, 15.218], [4.261, 6.0, 17.81], [1.608, 5.534, 18.201], [2.704, 7.718, 17.465], [0.002, 9.658, 15.365], [5.794, 5.907, 15.43], [3.956, 4.08, 16.107], [4.385, 4.215, 11.921], [1.779, 2.693, 18.155], [4.42, 5.738, 13.717], [7.91, 1.806, 14.002]]}, "run_times": ["melt and quench of 2 cells with the learned potential PET-MAD, 64 runs (166 atoms): 2,112 to 5,669 s each on 4 vCPUs (AMD EPYC, Intel Xeon).", "r²SCAN relaxation, 128 runs (166 atoms): 172 to 1,540 s each on 16 vCPUs (AMD EPYC, Intel Xeon).", "HSE06 single point, 4 runs (166 atoms): 456 to 964 s each on 16 vCPUs (AMD EPYC, Intel Xeon)."]}